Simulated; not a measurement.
{"formula": "K3Sc3HfSe8", "space_group": "R-3m", "property": "electric field gradients and quadrupole couplings", "method": {"name": "r²SCAN+rVV10", "program": "dft", "known_error": "In our tests on 74 crystals, 83 quadrupole couplings of various elements lay typically 10% from the measured ones, and within 25% four times in five, though small ones can be far off."}, "notes": ["The gradients are for atoms at rest. Vzz is the tensor's principal value of largest size. A coupling is the size of eQVzz/h, for the isotope's tabulated quadrupole moment Q (Stone, IAEA, INDC(NDS)-0833, 2021). A site's number counts its element's sites in the structure's order.", "Spin–orbit coupling is left out, which can move the gradients at and beside Hf. In our tests it moved some heavy elements' by next to nothing, and Bi's in Bi₂Se₃ by over half.", "The remaining notes are on the crystal's structure and ground state.", "The gap in r²SCAN+rVV10 is typically 20 to 30% too narrow, by our tests.", "With spin–orbit coupling a gap in r²SCAN+rVV10 is usually too narrow, so it needn't be nearer the real one than the gap without."], "values": {"sites": {"K": {"Vzz_1e21_V_per_m2": -2.02, "asymmetry": 0.48, "isotope": "39K", "quadrupole_coupling_size_MHz": 2.95, "highest_NQR_line_MHz": 1.53}, "Sc": {"Vzz_1e21_V_per_m2": -0.31, "asymmetry": 0.52, "Vzz_axis": "at 16° to its shortest bond (to Se)", "isotope": "45Sc", "quadrupole_coupling_size_MHz": 1.63, "highest_NQR_line_MHz": 0.339}, "Hf": {"Vzz_1e21_V_per_m2": 0.21, "asymmetry": 0.0, "isotope": "177Hf", "quadrupole_coupling_size_MHz": 17.2, "highest_NQR_line_MHz": 3.7}, "Se1": {"Vzz_1e21_V_per_m2": 0.38, "asymmetry": 0.0}, "Se2": {"Vzz_1e21_V_per_m2": 2.06, "asymmetry": 0.19}}}, "structure": {"cell": {"a": 7.808, "c": 22.969}, "sites": [["K", "9d", 0.5, 0, 0.5], ["Sc", "9e", 0.5, 0, 0], ["Hf", "3a", 0, 0, 0], ["Se", "6c", 0, 0, 0.2679], ["Se", "18h", 0.1653, 0.8347, 0.0654]], "relaxed_in": "r²SCAN+rVV10", "starting_structure": "a calculated one from the Alexandria database"}, "ground_state": {"method": "r²SCAN+rVV10", "program": "dft", "energy_above_hull_meV_per_atom": 1, "magnetic_order": "none"}, "run_times": {"this_property": ["r²SCAN+rVV10 single point with electric field gradients (15 atoms, 100 k-points): 74 s on 4 vCPUs (Intel Xeon)."]}}